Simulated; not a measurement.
{"formula": "C9H16BF4FeN5O3", "space_group": "Cc", "property": "Bader charges", "method": {"name": "r²SCAN+rVV10, with Bader's analysis of the density", "program": "our DFT code", "known_error": "In our tests on over 100 crystals, our DFT code's and VASP's mean charges of an element differed by 0.01 e in the median, and by about 0.3 e at most, in perchlorates, where our DFT code's match a calculation with all the electrons."}, "notes": ["Sites are numbered by element in the order of the structure's list, and are given only where an element's atoms differ by 0.05 e or more.", "A Bader charge is not an oxidation state: in a salt it's usually smaller, and in an alloy it also counts how the atoms share the space.", "Our own script averages the atoms' charges, and gives any maximum of the density on a bond between two like atoms of a non-metal or metalloid to those atoms."], "caution": "The crystal's structure or ground state is in some doubt; see the notes after the results.", "structure": {"cell": {"a": 8.998, "b": 14.764, "c": 11.233, "beta": 96.04}, "sites": [["Fe", "4a", 0.0009, 0.1986, -0.0003], ["B", "4a", 0.0741, 0.3087, 0.6343], ["C", "4a", 0.0573, 0.4676, 0.3651], ["C", "4a", 0.1347, 0.0059, 0.7356], ["C", "4a", 0.1718, 0.0065, 0.1076], ["C", "4a", 0.2045, 0.4216, 0.3468], ["C", "4a", 0.2331, 0.4147, 0.2159], ["C", "4a", 0.2888, 0.061, 0.5757], ["C", "4a", 0.3413, 0.4378, 0.9192], ["C", "4a", 0.4491, 0.4309, 0.4793], ["C", "4a", 0.4696, 0.4177, 0.9881], ["O", "4a", 0.2825, 0.2175, 0.9178], ["O", "4a", 0.3068, 0.1977, 0.3435], ["O", "4a", 0.4866, 0.2628, 0.7427], ["N", "4a", 0.0347, 0.001, 0.5241], ["N", "4a", 0.1695, 0.2053, 0.953], ["N", "4a", 0.3297, 0.4692, 0.4154], ["N", "4a", 0.3802, 0.2442, 0.4067], ["N", "4a", 0.4899, 0.2833, 0.6444], ["H", "4a", 0.0193, 0.1468, 0.5134], ["H", "4a", 0.0427, 0.4685, 0.8163], ["H", "4a", 0.0498, 0.0423, 0.2578], ["H", "4a", 0.0488, 0.4786, 0.4602], ["H", "4a", 0.0944, 0.0746, 0.7485], ["H", "4a", 0.1389, 0.3813, 0.1644], ["H", "4a", 0.2018, 0.355, 0.3873], ["H", "4a", 0.2143, 0.0746, 0.0965], ["H", "4a", 0.2355, 0.005, 0.2968], ["H", "4a", 0.245, 0.482, 0.1779], ["H", "4a", 0.2564, 0.1305, 0.5945], ["H", "4a", 0.2608, 0.3949, 0.8692], ["H", "4a", 0.3073, 0.0556, 0.4817], ["H", "4a", 0.3336, 0.3753, 0.2059], ["H", "4a", 0.3937, 0.0455, 0.6294], ["H", "4a", 0.4665, 0.0778, 0.832], ["F", "4a", 0.0521, 0.2336, 0.7073], ["F", "4a", 0.0989, 0.2773, 0.5199], ["F", "4a", 0.1996, 0.3574, 0.6832], ["F", "4a", 0.4479, 0.1355, 0.1267]], "relaxed_in": "r²SCAN+rVV10", "starting_structure": "a measured one from the Crystallography Open Database"}, "values": {"mean_charges_e": {"Fe": 1.16, "B": 2.52, "C": 0.25, "O": -0.36, "N": -0.43, "H": 0.05, "F": -0.87}, "charges_of_unlike_sites_e": {"C1": -0.03, "C2": -0.03, "C3": 0.37, "C4": 0.36, "C5": -0.03, "C6": -0.02, "C7": 0.38, "C8": 0.85, "C9": 0.37, "N1": -1.32, "N2": 0.16, "N3": -1.31, "N4": 0.16, "N5": 0.14, "H1": 0.18, "H2": 0.03, "H3": 0.02, "H4": 0.04, "H5": 0.04, "H6": 0.0, "H7": 0.08, "H8": 0.06, "H9": 0.02, "H10": 0.05, "H11": 0.03, "H12": 0.16, "H13": 0.02, "H14": 0.04, "H15": 0.04, "H16": 0.02}, "mean_basin_volumes_Å3": {"Fe": 11.1, "B": 1.0, "C": 9.3, "O": 16.3, "N": 11.8, "H": 6.2, "F": 15.8}}, "ground_state": {"method": "r²SCAN+rVV10", "program": "our DFT code", "energy_above_hull_meV_per_atom": 342, "magnetic_order": "none"}, "notes_on_the_results": {"notes": ["The remaining notes are on the crystal's structure and ground state.", "Its volume ends 6% smaller than in the measured structure from which it began. The calculation leaves out thermal and zero-point expansion.", "In our tests on crystals of molecules, so narrow a gap in r²SCAN+rVV10 was typically 40 to 50% narrower than HSE06's."]}, "run_times": {"this_property": ["Our DFT code, r²SCAN+rVV10 single point with Bader charges (78 atoms, 63 k-points): 2.3 min on 16 vCPUs (Intel Xeon)."]}}